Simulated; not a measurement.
{"formula": "SrTe3O8", "space_group": "P4_2/m", "property": "point defect", "of": {"defect": "Cl on O's site", "site": ["O", "8k", 0.1852, 0.5901, 0.1947]}, "method": {"name": "DD-RSH-CAM supercell at one k-point, with the atoms held where r²SCAN left them after a search in PBEsol, and corrected for its size", "program": "VASP 6.6.1, with our DFT code for the band gap and the permittivities, and pydefect 0.10.1 for the correction", "known_error": "Seventeen donors' levels were 0.19 eV from measured ones on average, but the six deeper than 0.1 eV were 0.4 off and the worst 1.7."}, "notes": ["Only the nearest neighbours are listed, so longer bonds may be left out.", "In our tests on nine oxides of Zn, Cd or main-group metals, DD-RSH-CAM's gap was always wider than the measured one, by 0.7 eV on average. So this gap may be too wide, and levels may lie nearer one edge or both than is given.", "The remaining notes are on the crystal's structure and ground state.", "The gap in r²SCAN is typically 20 to 30% too narrow, by our tests."], "values": {"host_band_gap_eV": 4.54, "stable_charges": [1, -1], "transition_levels": [{"charges": "+1/-1", "above_valence_band_eV": 3.13, "below_conduction_band_eV": 1.41}]}, "structure": {"cell": {"a": 6.87, "c": 6.776}, "sites": [["Sr", "2e", 0, 0, 0.25], ["Te", "2c", 0, 0.5, 0], ["Te", "4j", 0.436, 0.2169, 0], ["O", "4j", 0.119, 0.2453, 0], ["O", "4j", 0.3231, 0.9541, 0], ["O", "8k", 0.1852, 0.5901, 0.1947]], "relaxed_in": "r²SCAN", "starting_structure": "a measured one from the Crystallography Open Database"}, "ground_state": {"method": "r²SCAN", "program": "our DFT code", "energy_above_hull_meV_per_atom": 0, "magnetic_order": "none"}, "notes_on_the_results": {"notes": ["Charges from +1 to −1 were calculated, in a supercell of 48 atoms whose images lie 9.6 Å apart. There, at one mean-value k-point, away from Γ, VASP relaxed 14 defect structures with PBEsol, and then, with r²SCAN, the best at each charge that the defect held. A relaxation stops, often at its first step in the second functional, once it is predicted to gain under 4 meV more in the first or 8 meV in the second, and that gain is counted. One that runs out of steps may have up to 50 meV left. The size correction (after Kumagai and Oba) uses a static permittivity of 19 to 30 by axis. Of three sites it is on the one that is lowest at a charge of +1, by 0.54 and 1.23 eV in PBEsol. Its other charges were started only there, and on another site its levels may differ.", "VASP then ran DD-RSH-CAM on three of the defect's structures and on the perfect cell, with the atoms held. Those are the states that were stable in r²SCAN or might become so, and the hybrid hasn't tested any other charge. The valence-band top is the perfect cell's highest level, moved by r²SCAN's step from its k-point to the true top, and the gap of 4.5 eV is DD-RSH-CAM's by our DFT code. These values leave out spin–orbit coupling, which narrows the ground state's gap by 0.03 eV. DD-RSH-CAM's share of exact exchange falls from 100% at short range to 21% at long range, which is the inverse of the crystal's electronic permittivity, and is half way between at 0.3 Å.", "As the Fermi level rises through the gap, the defect's charge goes from +1 to −1. (+1/−1) lies 3.13 eV above the valence-band top and 1.41 eV below the conduction-band bottom. It takes more than one electron at once (negative U), and there the charge 0 lies 0.33 eV higher.", "Counting from the valence-band top, the study from r²SCAN's energies, in HSE06's gap of 3.7 eV, has (+1/−1) at 2.58 eV. That puts (+1/−1) 1.15 eV below HSE06's conduction-band bottom.", "At a charge of +1, it has 3 Te at 2.45 to 2.92 Å and 7 O at 2.70 to 2.99 Å, where O had 2 Te at 1.93 to 2.09 Å and 6 O at 2.64 to 2.98 Å, and lies 0.4 Å off the site. At a charge of −1, it has 4 Te at 2.48 to 3.00 Å and 5 O at 2.85 to 2.93 Å, where O had 2 Te at 1.93 to 2.09 Å and 3 O at 2.64 to 2.98 Å, and lies 1.0 Å off the site."]}, "run_times": {"this_property": ["Our DFT code, r²SCAN DFPT permittivity and Born charges with their ground state (24 atoms, 36 k-points, further k-points of its own for the field's response): 2.5 min on 4 vCPUs (Intel Xeon 6975P-C).", "Our DFT code, RPA@r²SCAN dielectric matrix at one q-point with its ground state (24 atoms, 2 k-points, 1,334 empty bands, 150 eV screening cutoff): 47 s on 16 vCPUs (AMD EPYC).", "Our DFT code, DD-RSH-CAM single point (24 atoms, 36 k-points): 80 s on 16 vCPUs (AMD EPYC).", "Our DFT code, DD-RSH-CAM's screened stand-in single point with band energies (24 atoms, 36 k-points, bands at 1 k-point): 1.8 min on 16 vCPUs (AMD EPYC).", "Our DFT code, r²SCAN single point (24 atoms, 36 k-points): 11 s on 4 vCPUs (Intel Xeon).", "Our DFT code, HSE06 single point with band energies (24 atoms, 36 k-points, bands at 1 k-point): 76 s on 16 vCPUs (AMD EPYC).", "Our DFT code, r²SCAN single point with band energies (24 atoms, 54 k-points, bands at 4 k-points): 13 s on 4 vCPUs (AMD EPYC).", "Our DFT code, r²SCAN DFPT Γ-point phonons, permittivity and Born charges with their ground state (24 atoms, 36 k-points, further k-points of its own for the field's response): 92 s on 16 vCPUs (AMD EPYC).", "pydefect, finite-size charge corrections, 15 runs: 2 to 3 s each on 4 vCPUs, summing to 37 s.", "Its runs, timed or not, include those on the perfect crystal, and the semilocal search for the defect's structures."]}}